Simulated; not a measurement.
{"formula": "Rb2HfO3", "space_group": "Cmcm", "property": "effective masses", "method": {"name": "r²SCAN without spin–orbit coupling or phonons, as the bare bands' conductivity masses, averaged over each edge's carriers at 300 K", "program": "The DFT code and BoltzTraP2 26.3.1", "known_error": "In our tests against HSE06 with spin–orbit coupling, r²SCAN's mean masses were 8% off for the electrons of 12 semiconductors and 13% off for the holes of nine, which were mostly too light."}, "notes": ["A carrier's mass is the harmonic mean over directions.", "The distance to the next band is the least at one k-point, among the states within 0.1 eV of the edge.", "Values are capped at 50 mₑ. A heavier mass is only rough, and the interpolation's noise can make it far too light.", "Coordinates of k are in the reciprocal axes of the conventional cell.", "The remaining notes are on the crystal's structure and ground state.", "The gap in r²SCAN is typically 20 to 30% too narrow, by our tests."], "values": {"electron_mass_mₑ": 0.45, "electron_masses_by_direction_mₑ": {"along a": 0.44, "along c": 0.44, "along b": 0.46}, "electron_density_of_states_mass_mₑ": 0.44, "effective_density_of_conduction_states_at_300_K_per_cm3": 7.3e+18, "conduction_bottom_at": "Γ", "distance_to_the_next_conduction_band_eV": 1.29, "hole_mass_mₑ": 2.3, "hole_masses_by_direction_mₑ": {"along c": 1.4, "along b": 1.8, "along a": "over 50"}, "hole_density_of_states_mass_mₑ": 3.8, "effective_density_of_valence_states_at_300_K_per_cm3": 1.8e+20, "valence_top_at": "zone-boundary point k = (1, 0, 0)", "distance_to_the_next_valence_band_eV": 0.04}, "structure": {"cell": {"a": 10.738, "b": 7.4, "c": 5.834}, "sites": [["Rb", "8g", 0.1623, 0.1419, 0.25], ["Hf", "4c", 0, 0.5859, 0.25], ["O", "4c", 0, 0.8429, 0.25], ["O", "8e", 0.3759, 0, 0]], "relaxed_in": "r²SCAN", "starting_structure": "a calculated one, made by putting other elements into a structure from the Materials Project or the Crystallography Open Database and relaxing it with the learned potential PET-OMat"}, "ground_state": {"method": "r²SCAN", "program": "dft", "energy_above_hull_meV_per_atom": 0, "magnetic_order": "none"}, "notes_on_the_results": {"notes": ["Holes, whose edge lies at the zone-boundary point k = (1, 0, 0): 1.39 mₑ along c, 1.83 along b and 60 along a, with a harmonic mean of 2.33. Their density-of-states mass, with all bands and valleys, is 3.78 mₑ. At the edge's own wavevector, the next band lies 0.22 eV lower. Among the states within 0.1 eV of the edge, that vertical distance falls to about 0.04 eV."]}, "run_times": {"this_property": ["r²SCAN single point with band energies, 2 runs (12 atoms, 36 k-points): 15 s (bands at 17 k-points) and 22 s (bands at 48 k-points) on 4 vCPUs (Intel Xeon).", "r²SCAN single point with band energies, 4 runs (12 atoms, 36 k-points): from 8 s (bands at 320 k-points) to 12 s (bands at 265 k-points) on 16 vCPUs (AMD EPYC), summing to 39 s.", "BoltzTraP2, band interpolation and Boltzmann transport (12 atoms, 6 bands, 552 irreducible k-points): 21 s on 4 vCPUs (AMD EPYC).", "Together these used 14 vCPU-minutes."]}}